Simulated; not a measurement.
{"formula": "CrN", "space_group": "Fm-3m", "property": "a calculation that gave no result", "of": {"calculation": "a search for hops in a learned potential", "settings": {"ion": "N", "by": "interstitial"}}, "method": {"name": "a search for hops in a learned potential, for the crystal as relaxed in r²SCAN", "program": "UPET 0.3.1, and the DFT code"}, "notes": ["The remaining notes are on the crystal's structure and ground state.", "r²SCAN can choose the wrong magnetic order, or give one to a crystal that really has none."], "caution": "The crystal's structure or ground state is in some doubt; see the notes after the results.", "structure": {"cell": {"a": 4.142}, "sites": [["Cr", "4a", 0, 0, 0], ["N", "4b", 0.5, 0.5, 0.5]], "relaxed_in": "r²SCAN", "starting_structure": "a measured one from the Crystallography Open Database"}, "ground_state": {"method": "r²SCAN", "program": "dft", "energy_above_hull_meV_per_atom": 0, "magnetic_order": "antiferromagnetic"}, "notes_on_the_results": {"notes": ["No barrier is given for interstitial N, since the search in the learned potential failed to reach the saddle of a hop that may decide the barrier. So DFT had no sound path to calculate. The search ran in the learned potential PET-OMat, in a supercell of 64 atoms that repeats every 8.3 Å, with the crystal's lattice held. The interstitial and its saddles were then relaxed again in a cell of 256 atoms (14.3 Å), whose energies are given. The potential has no notion of charge. The interstitial is at (0.40, 0.40, 0.40), with 3 Cr at 1.94 Å and 1 N at 1.31 Å. Energies are counted from the interstitial's lowest form. The lowest hops are one of 0.69 Å, with its saddle at 0.31 eV; one of 2.96 Å, at 1.33 eV (2.04 in the smaller cell). Of 19 candidate hops, 2 were followed to a saddle. As the potential relaxes them, without DFT, the hops that it followed to a saddle cross the crystal in all three directions at 1.33 eV, which fails a check and may be far off. That figure doesn't count as a value. As the potential relaxes it, a form of the interstitial has equivalent places 0.7 Å apart, which the search counts as one. No saddle was sought for the step between them, so if the path needs that step, the barrier may be higher. Halfway along, and roughly relaxed by the potential in the smaller cell, one hop whose saddle wasn't reached lies at 0.17 eV. The search broke down there, so that is no result. Its band had its highest image at 7.43 eV when given up, which is no result either. Every barrier, place, length and energy here, but the perfect crystal's, comes from structures that the learned potential relaxed and DFT didn't. Fixed settings of the search for hops, unless a run says otherwise: BFGS relaxes the defect's forms to 0.015 eV/Å or for 150 steps, whichever comes first. A band starts with 5 to 9 images between its ends, and has springs of 1 eV/Å² and the improved tangent. FIRE moves it to 0.3 eV/Å or for 25 steps, and then, with its top image climbing and looser limits for the others, to 0.04 eV/Å or for 80 steps. A band that passes a resting place is split there. A top image that hasn't settled is then moved on its own, by BFGS. A hop is given up if its ends relax to other places, if over 0.12 eV/Å is left on its top image, or if an atom jumps over 2.2 Å between images. In a larger cell BFGS relaxes each form and saddle to 0.01 eV/Å or for 110 steps, with a saddle kept from moving along its band. Any band still running 120 minutes into the search is stopped, and so is any relaxation at 180 minutes. Within one search, any second potential only recalculates the energies, with no atom moved, and its figures aren't given here.", "The remaining notes are on the crystal's structure and ground state.", "In its magnetic order, a distortion strains the crystal by up to 1.7% and shifts atoms by up to 0.08 Å, which is averaged out in the structure that is given.", "Calculated moments can open a gap as narrow as this crystal's in one that is really a metal, as r²SCAN's do in TaSe₂, though a real gap may also be wider."]}, "run_times": {"this_calculation": ["The learned potential PET-OMat, relaxations and nudged elastic bands for an interstitial's hops (65 atoms, at least 2 paths, minima and saddles relaxed again with 257 atoms): 30 min on 16 vCPUs (Intel Xeon)."]}}